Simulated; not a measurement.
{"formula": "Ti8C4ON3", "space_group": "R-3m", "property": "relaxed structure and formation energy", "method": {"name": "r²SCAN", "program": "dft", "known_error": "On compounds other than oxides and halides in our tests, it missed measured formation enthalpies by 0.06 eV per atom and volumes by 1.6% on average. Its competing phases and elements may have used any of our builds. Put on one zero, their energies agreed within 0.13 meV per atom in nine of ten, but about one magnetic run in fifty ended in another state."}, "notes": ["A learned potential took the relaxation's first steps, and DFT finished it. No distortion of lower symmetry was looked for, except any that an order of spins or orbitals brings, so the crystal may be unstable against one.", "The hull is built from a list of measured and predicted phases of these elements, in the same method. Most of those were relaxed by a learned potential and then loosely by DFT, which in a few left the potential's cell as it was.", "In our tests the cohesive energies of 22 transition metals missed by 0.4 eV per atom on average, and a compound carries its elements' errors in proportion.", "The states at the Fermi level are averaged over about 0.1 eV.", "A label such as Ti1 counts that element's sites, in the structure's order.", "The formation energy is relative to ω-Ti (lower in r²SCAN than its usual form), graphite, O₂ molecules and N₂ molecules.", "Our list of phases has no other structure of this formula, so none was compared."], "structure": {"cell": {"a": 6.046, "c": 14.905}, "sites": [["Ti", "6c", 0, 0, 0.2507], ["Ti", "18h", 0.1634, 0.8366, 0.0805], ["C", "3a", 0, 0, 0], ["C", "9e", 0.5, 0, 0], ["O", "3b", 0, 0, 0.5], ["N", "9d", 0.5, 0, 0.5]], "relaxed_in": "r²SCAN", "before_relaxation": {"source": "a calculated one from the Alexandria database", "space_group": "R-3m", "cell": {"a": 6.069, "c": 14.962}, "sites": [["Ti", "6c", 0, 0, 0.2506], ["Ti", "18h", 0.1634, 0.8366, 0.0805], ["C", "3a", 0, 0, 0], ["C", "9e", 0.5, 0, 0], ["O", "3b", 0, 0, 0.5], ["N", "9d", 0.5, 0, 0.5]]}}, "values": {"formation_energy_eV_per_atom": -1.616, "energy_above_hull_meV_per_atom": 8, "cohesive_energy_eV_per_atom": 6.94, "band_gap_eV": 0.0, "states_at_fermi_level_per_eV_per_atom": 0.36, "unenhanced_sommerfeld_coefficient_mJ_per_K2_per_mol_of_atoms": 0.85, "density_g_per_cm3": 5.16, "volume_Å3_per_atom": 9.83, "magnetic_order": "none", "dimensions_of_bonding": 3, "is_polar": false, "nearest_neighbours_Å": {"Ti–C": 2.09, "Ti–N": 2.15, "Ti–O": 2.2}, "neighbours": {"Ti1": "3 C at 2.14 Å and 3 N at 2.15 Å [TiC₃N₃ octahedron]", "Ti2": "3 C (1 at 2.09 and 2 at 2.13 Å), 2 N at 2.15 Å and 1 O at 2.20 Å [TiC₃N₂O octahedron]", "C1": "6 Ti at 2.09 Å", "C2": "6 Ti (4 at 2.13 and 2 at 2.14 Å)", "O": "6 Ti at 2.20 Å", "N": "6 Ti at 2.15 Å"}, "shortest_distances_of_other_pairs_Å": {"Ti–Ti": 2.95}, "lowest_mixture_of_other_formulas": [{"formula": "Ti2CN", "space_group": "I4_1/amd", "share_of_atoms": 0.5, "formation_energy_eV_per_atom": -1.506, "structure_is_from": "our own calculations"}, {"formula": "Ti3C2O", "space_group": "C2/m", "share_of_atoms": 0.25, "formation_energy_eV_per_atom": -1.662, "structure_is_by_analogy": true}, {"formula": "Ti6C2ON3", "space_group": "C2/m", "share_of_atoms": 0.25, "formation_energy_eV_per_atom": -1.819, "structure_is_from": "Alexandria"}], "energy_above_that_mixture_meV_per_atom": 8}, "notes_on_the_results": {"notes": ["Through its 3 C and 3 N, Ti1 shares edges with 12 Ti, and corners with 6 Ti (Ti–C/N–Ti 180°). Through its 3 C, 1 O and 2 N, Ti2 shares edges with 12 Ti, and corners with 6 Ti (Ti–C/N/O–Ti 180°).", "No lower state came from starting with parallel spins."]}, "run_times": {"relaxation_and_ground_state": ["The learned potential PET-MAD, first guess at the structure, which DFT may not use (16 atoms): 19 s on 4 vCPUs (Intel Xeon).", "r²SCAN single point, 4 runs (16 atoms): from 10 s (6×6×6 k-mesh, light settings) to 14 s (6×6×6 k-mesh, spin-polarised, light settings) on 4 vCPUs (AMD EPYC), summing to 49 s.", "r²SCAN single point (16 atoms, 11×11×11 k-mesh): 11 s on 16 vCPUs (AMD EPYC).", "r²SCAN relaxation, 2 runs (16 atoms): 8 s (6×6×6 k-mesh, 5 steps) and 19 s (11×11×11 k-mesh, 4 steps) on 16 vCPUs (AMD EPYC).", "r²SCAN single point with band energies (16 atoms, 7×7×7 k-mesh, bands at 162 k-points): 11 s on 16 vCPUs (AMD EPYC).", "Together these used 18 vCPU-minutes."]}}